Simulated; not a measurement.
{"property": "binding of a point defect to a dislocation", "host": "Ge", "host_structure": "diamond-cubic", "dislocation": "90° Shockley partial", "burgers_vector": "1/6⟨112⟩, 2.32 Å long", "line": "⟨110⟩", "glide_plane": "{111}", "form": "glide set, with the double-period reconstruction", "defect": "Ni in place of Ge", "series": ["Substitutes for Ge, and its vacancy, at the 90° Shockley partial (double period) in Ge, by defect", "Ni in place of Ge at the dislocations of Ge, by dislocation", "Substitutional Ni at the 90° Shockley partial (double period) in diamond-cubic elements, by host"], "definition": "The defect's energy in the perfect crystal less that at its best place found at the core, each over the same cell without it, so that a positive value means attraction. The defect is defined by the atoms added and removed, and may take any shape. The main value has the Fermi level at the middle of each method's own gap, and on each side the charge that HSE06 makes stable there, among those found. The cores' own bands keep their filling.", "cell": "A periodic cell of 576 atoms, 16.1 Å long along the line, has two straight dislocations of opposite sign, joined by a ribbon of intrinsic stacking fault. Each lies 20 Å from the nearest other, and the cell was strained to cancel its mean stress, except along the line. One dislocation takes the defect.", "method": "Plane-wave PAW DFT in our DFT code, at 0 K, with no vibrations or spin–orbit coupling. Every run has a cutoff of 330 eV (the middle of its fade, and below the program's default for many elements), with our DFT code's larger frozen core for Ge, and Gaussian smearing of 0.01 eV. r²SCAN relaxed the structures, at its own lattice. The values in HSE06 and a dielectric-dependent r²SCAN hybrid (5.6% exact exchange, which is 1/ε∞ in r²SCAN) are single points on those. Each supercell's energy follows our DFT code's search for lower electronic states, magnetic ones included. The reference is a perfect supercell of 576 atoms with the same length along the line. Forces are under 0.02 eV/Å, at the k-point (¼, ¼, ¼). Charged cells have Kumagai and Oba's correction, with r²SCAN's static permittivity (a mean of 17.7), and the two cells are aligned by the potential at the atoms farthest from the cores. A charge counts only where our own test finds its carriers bound to the defect, and not spread through the cell or along a core. A carrier that only a hybrid's own relaxation would trap is missed.", "search": "At the core the learned potential PET-OMat made 79 relaxations, from unlike sites and from random leaps. At each charge of the main search another learned potential relaxed 59 starts. DFT relaxed 18 structures: the lowest of those and some sites picked for their strain or bonding, and at other charges its own lowest and some with a bond opened. The perfect crystal was searched likewise, with 7 in DFT.", "known_errors": "This kind of calculation missed its small check against measurements. In Si, r²SCAN binds neutral O 44% and neutral B 90% more strongly than measured, and neutral Au 53% more weakly, though measurements average over sites. A weaker check of sites, mostly against images of nitride alloys, passed with 9 of 10: in eight cases in GaN, AlN and diamond (four from one experiment) r²SCAN puts the solute on the observed side of the core, as its size alone would, and in GaN it picks the dislocation that gathers more Al, but not the one that gathers more Mg. Binding energies in other hosts, and the charge levels, are unchecked. In 15 repeats, a cell with 1.8 times the atoms changed r²SCAN's binding by 0.025 eV (3%) on average, and by up to 0.08 eV (20%) for a charged dopant in GaAs. In 5, a longer line changed it by 0.016 eV (1%) on average. In 29 random cases, two searches from different seeds, one twice as wide and neither with exchanges of atoms, gave main values within 0.05 eV in 25. For a vacancy and an interstitial in SiC they differed by 0.6 and 0.7 eV (19 and 66%). In 6 cases the energy at some charge differed by over 0.1 eV, so the other charges and the levels are less sure. On 67 bindings in 14 semiconductors, r²SCAN in VASP differed by 0.024 eV (2%) on average, and at most by 0.18 eV (43%), for Cu in InP. That leaves out five in which VASP ended in another spin state, and those in which it gave no value. In 58 tests of r²SCAN, PBEsol and RPBE on small cells, these settings gave forces within 0.5% of those at 600 eV with the default cores.", "doubts": ["Some of these results are doubtful; see the notes after them."], "charge": {"at_the_core": -2, "in_the_perfect_crystal": -1}, "binding_energy_eV": {"r²SCAN": 0.87, "HSE06": 1.06, "dielectric-dependent r²SCAN hybrid": 0.9}, "agreement": "All find attraction. They span 0.19 eV, or 20% of their mean size.", "by_charge": {"+2": {"r²SCAN at the core": "leaves holes in a band", "r²SCAN in the perfect crystal": "4 Ge at 2.29 Å, 0.0 μB, and metastable, as freeing carriers to a band gains 0.11 eV"}, "+1": {"r²SCAN at the core": "not calculated", "r²SCAN in the perfect crystal": "4 Ge at 2.29–2.30 Å, 1.0 μB"}, "0": {"r²SCAN at the core": "4 Ge at 2.28–2.39 Å, 0.0 μB, and metastable, as freeing carriers to a band gains 0.06 eV", "r²SCAN in the perfect crystal": "4 Ge at 2.30 Å, 2.0 μB"}, "−1": {"r²SCAN at the core": "4 Ge at 2.24–2.34 Å, 1.0 μB", "r²SCAN in the perfect crystal": "4 Ge at 2.30 Å, 3.0 μB", "binding_eV": {"r²SCAN": 0.85, "HSE06": 1.01}}, "−2": {"r²SCAN at the core": "4 Ge at 2.24–2.32 Å, 0.0 μB", "r²SCAN in the perfect crystal": "4 Ge at 2.27–2.29 Å, 2.0 μB", "binding_eV": {"r²SCAN": 1.08, "HSE06": 1.08}}}, "charge_levels": {"about": "Transitions between the charges that count, in eV above the perfect crystal's valence edge, so with no shallow, hydrogen-like ones. HSE06 has only the charges that r²SCAN makes stable in or near its gap, at the core or in the crystal. The core's are given only within the window in which the clean core stays neutral, as judged by the clean array's bands and by opening a bond to trap two carriers.", "r²SCAN": {"crystal's_gap": 0.34, "in_the_perfect_crystal": {"0/−1": 0.09}, "window": [0.02, 0.24], "at_the_core": {"−1/−2": 0.15}, "binding_eV_with_the_Fermi_level_at_the_window's_ends": [0.77, 0.94]}, "HSE06": {"crystal's_gap": 0.77, "in_the_perfect_crystal": {"0/−1": 0.1, "−1/−2": 0.4}, "window": [0.04, 0.61], "at_the_core": {"−1/−2": 0.33}, "binding_eV_with_the_Fermi_level_at_the_window's_ends": [0.95, 1.08]}}, "by_place": {"about": "r²SCAN's binding at each unlike place that it relaxed, with the charge 0 there and in the perfect crystal. It leaves out 2 where the defect didn't hold that charge or the other dislocation changed, which may be lower.", "columns": ["x from the core's middle (Å)", "y", "the clean site's volume (% over the crystal's)", "nearest atoms", "binding (eV)"], "rows": [[0.9, -0.5, 1.5, "4 Ge at 2.28–2.39 Å, with 0 μB, for 2 in the crystal", 0.69], [1.0, -0.6, 0.6, "4 Ge at 2.29–2.36 Å, with 0 μB, for 2 in the crystal", 0.61], [-0.7, -0.6, 1.5, "4 Ge at 2.29–2.36 Å, with 0 μB, for 2 in the crystal", 0.59], [-0.6, -0.5, 0.6, "4 Ge at 2.28–2.40 Å, with 0 μB, for 2 in the crystal", 0.59], [-2.4, -3.7, -5.8, "4 Ge at 2.25–2.28 Å, with 0 μB, for 2 in the crystal", 0.22], [-9.2, 9.4, 0.2, "4 Ge at 2.30–2.31 Å", 0.05, "between the dislocations"]]}, "structures_in_r²SCAN": {"about": "Of the main states. Atoms are given in Å from the guest, with z along the line, and at the core y normal to {111}. The crystal's nearest neighbours are 2.46 Å apart. A Löwdin charge depends on its basis, and suits only a comparison of the two places.", "clean_core": {"period_ang": 8.03, "in_8.03_ang_of_line": {"rings_of_3_4_5_or_7_atoms": {"5": 4, "7": 8}, "atoms_without_their_four_usual_neighbours": {}}, "shortest_and_longest_bonds_ang": {"Ge–Ge": [2.4, 2.58]}, "least_and_greatest_bond_angle_deg": [94, 134]}, "at_the_core": {"ang_from_the_core's_middle": 1.0, "side": "level with its middle", "clean_site's_Voronoi_volume_percent_over_the_crystal's": 2.6, "clean_site's_neighbours": {"Ge": 4}, "electron's_potential_energy_at_the_clean_site_over_the_far_atoms'_eV": 0.01, "nearest_atoms": "4 Ge at 2.24–2.32 Å", "ang_off_its_site": 0.04, "host_atoms_that_moved_over_0.3_bonds": 0, "Lowdin_charge_e": 0.54, "moment_added_to_the_cell_muB": 0.0, "charge_correction_eV": 0.16, "atoms": ["Ni 0.00 0.00 0.00", "Ge -1.09 -0.88 -1.75", "Ge 2.01 -0.99 -0.44", "Ge -0.83 2.11 -0.28", "Ge -0.04 -0.85 2.15", "Ge 1.52 3.10 -0.40", "Ge 3.33 -0.10 1.45", "Ge -3.52 -0.99 -0.66", "Ge -0.67 -3.25 1.73", "Ge 3.03 -0.14 -2.51", "Ge 2.84 2.34 1.58", "Ge -0.77 -3.32 -2.27", "Ge -2.04 3.19 1.61", "Ge 2.16 -1.04 3.37", "Ge -1.46 -0.09 3.99", "Ge 0.32 -4.24 -0.29", "Ge 2.57 -3.39 -0.41", "Ge -1.52 -0.05 -4.06", "Ge 2.80 2.35 -2.42", "Ge -2.04 3.16 -2.25"]}, "in_the_perfect_crystal": {"nearest_atoms": "4 Ge at 2.30 Å", "ang_off_its_site": 0.01, "host_atoms_that_moved_over_0.3_bonds": 0, "Lowdin_charge_e": 0.66, "moment_added_to_the_cell_muB": 3.0, "guest's_Hirshfeld_moment_muB": 1.02, "charge_correction_eV": 0.04, "atoms": ["Ni 0.00 0.00 0.00", "Ge 1.09 -0.77 1.87", "Ge 0.00 2.30 0.00", "Ge -2.17 -0.77 0.00", "Ge 1.08 -0.77 -1.88", "Ge -1.14 3.26 1.97", "Ge 0.02 -0.02 3.97", "Ge -3.45 -0.02 1.97", "Ge 2.28 3.26 0.00", "Ge -1.14 3.26 -1.98", "Ge 3.44 -0.02 2.00", "Ge -3.45 -0.02 -1.98", "Ge 3.43 -0.02 -2.01", "Ge 0.02 -0.02 -3.98", "Ge -2.31 -3.24 0.00", "Ge 1.16 -3.24 2.00", "Ge 1.16 -3.24 -2.01"]}}, "notes_on_the_results": {"doubts": ["Our DFT code warned of gap_may_close in HSE06 and the dielectric-dependent r²SCAN hybrid."]}, "run_times": ["r²SCAN relaxation of the host alone in the dipole's cell, with a search for lower electronic states, in our DFT code (576 atoms): 376 s on 32 vCPUs (AMD EPYC).", "a search of a defect's sites and shapes, with the learned potential PET-OMat, 2 runs (576 atoms): 103 to 233 s each on 16 vCPUs (AMD EPYC, Intel Xeon).", "r²SCAN relaxation of the defect in the dipole's cell, with a search for lower electronic states, in our DFT code, 18 runs (576 atoms): 1,111 to 2,906 s each on 32 vCPUs (AMD EPYC, Intel Xeon).", "relaxations with a learned potential, and not DFT, 9 runs (576 atoms): 5 to 11 s each on one shared H100.", "r²SCAN relaxation of the host after the guest has left, in the dipole's cell, with a search for lower electronic states, in our DFT code (576 atoms): 619 s on 32 vCPUs (AMD EPYC).", "HSE06 single point of the defect in the dipole's cell, with a search for lower electronic states, in our DFT code, 3 runs (576 atoms): 109 to 152 s each on one H200.", "HSE06 single point of the host alone in the dipole's cell, with a search for lower electronic states, in our DFT code (576 atoms): 48 s on one H200.", "r²SCAN relaxation of carriers that the clean core traps, in the dipole's cell, with a search for lower electronic states, in our DFT code, 2 runs (576 atoms): 417 to 443 s each on 32 vCPUs (AMD EPYC).", "dielectric-dependent r²SCAN hybrid single point of the defect in the dipole's cell, with a search for lower electronic states, in our DFT code (576 atoms): 83 s on one H200.", "dielectric-dependent r²SCAN hybrid single point of the host alone in the dipole's cell, with a search for lower electronic states, in our DFT code (576 atoms): 61 s on one H200.", "r²SCAN relaxation of the host alone in the perfect supercell, with a search for lower electronic states, in our DFT code (576 atoms): 359 s on 32 vCPUs (AMD EPYC).", "r²SCAN relaxation of the defect in the perfect supercell, with a search for lower electronic states, in our DFT code, 7 runs (576 atoms): 1,236 to 2,686 s each on 32 vCPUs (AMD EPYC, Intel Xeon).", "HSE06 single point of the defect in the perfect supercell, with a search for lower electronic states, in our DFT code, 5 runs (576 atoms): 86 to 218 s each on one H200.", "HSE06 single point of the host alone in the perfect supercell, with a search for lower electronic states, in our DFT code (576 atoms): 46 s on one H200.", "dielectric-dependent r²SCAN hybrid single point of the defect in the perfect supercell, with a search for lower electronic states, in our DFT code (576 atoms): 128 s on one H200.", "dielectric-dependent r²SCAN hybrid single point of the host alone in the perfect supercell, with a search for lower electronic states, in our DFT code (576 atoms): 62 s on one H200."]}